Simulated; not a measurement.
{"formula": "ScMgAuIn", "space_group": "F-43m", "property": "relaxed structure and formation energy", "method": {"name": "r²SCAN", "program": "our DFT code", "known_error": "On alloys and other crystals with few anions or none in our tests, it missed measured formation enthalpies by 0.05 eV per atom and volumes by 1.5% on average. Its competing phases and elements may have used any of our builds. Put on one zero, their energies agreed within 0.13 meV per atom in nine of ten, but about one magnetic run in fifty ended in another state."}, "notes": ["A learned potential took the relaxation's first steps, and DFT finished it. No distortion of lower symmetry was looked for, except any that an order of spins or orbitals brings, so the crystal may be unstable against one.", "The values with spin–orbit coupling rest on a further run, with no atom moved. All the others leave it out. In our tests on six compounds, our DFT code and VASP differed by 0.01 eV per atom on average in the coupling's effect on the formation energy.", "The hull is built from a list of measured and predicted phases of these elements, in the same method. Most of those were relaxed by a learned potential and then loosely by DFT, which in a few left the potential's cell as it was.", "In our tests the cohesive energies of 22 transition metals missed by 0.4 eV per atom on average, and a compound carries its elements' errors in proportion.", "The states at the Fermi level are averaged over about 0.1 eV.", "The formation energy is relative to hcp Sc (ferromagnetic in r²SCAN, unlike the real metal; the moments lower that metal by about 40 meV per Sc atom), hcp Mg, fcc Au and tetragonal In.", "Our list of phases has no other structure of this formula, so none was compared."], "values": {"formation_energy_eV_per_atom": -0.57, "energy_above_hull_meV_per_atom": 46, "cohesive_energy_eV_per_atom": 3.46, "band_gap_eV": 0.0, "states_at_fermi_level_per_eV_per_atom": 0.31, "unenhanced_sommerfeld_coefficient_mJ_per_K2_per_mol_of_atoms": 0.74, "density_g_per_cm3": 7.94, "volume_Å3_per_atom": 19.91, "magnetic_order": "none", "formation_energy_with_spin_orbit_eV_per_atom": -0.581, "band_gap_with_spin_orbit_eV": 0.0, "states_at_fermi_level_with_spin_orbit_per_eV_per_atom": 0.32, "dimensions_of_bonding": 3, "is_polar": false, "nearest_neighbours_Å": {"Mg–Au": 2.96, "Mg–In": 2.96, "Sc–Au": 2.96}, "neighbours": {"Sc": "4 Au at 2.96 Å, 4 In at 2.96 Å and 6 Mg at 3.41 Å", "Mg": "4 Au at 2.96 Å, 4 In at 2.96 Å and 6 Sc at 3.41 Å", "Au": "4 Mg at 2.96 Å, 4 Sc at 2.96 Å and 6 In at 3.41 Å", "In": "4 Mg at 2.96 Å, 4 Sc at 2.96 Å and 6 Au at 3.41 Å"}, "lowest_mixture_of_other_formulas": [{"formula": "Sc3Au2In3", "space_group": "P-62m", "share_of_atoms": 0.667, "formation_energy_eV_per_atom": -0.708, "structure_is_from": "OQMD"}, {"formula": "Mg3Au", "space_group": "P6_3cm", "share_of_atoms": 0.333, "formation_energy_eV_per_atom": -0.434, "structure_is_from": "the Materials Project"}], "energy_above_that_mixture_meV_per_atom": 46}, "structure": {"cell": {"a": 6.83}, "sites": [["Sc", "4a", 0, 0, 0], ["Mg", "4b", 0.5, 0.5, 0.5], ["Au", "4c", 0.25, 0.25, 0.25], ["In", "4d", 0.75, 0.75, 0.75]], "relaxed_in": "r²SCAN", "before_relaxation": {"source": "a calculated one from the Alexandria database", "space_group": "F-43m", "cell": {"a": 6.872}, "sites": [["Sc", "4a", 0, 0, 0], ["Mg", "4b", 0.5, 0.5, 0.5], ["Au", "4c", 0.25, 0.25, 0.25], ["In", "4d", 0.75, 0.75, 0.75]]}}, "notes_on_the_results": {"notes": ["No lower state came from starting with parallel or opposed spins."]}, "run_times": {"relaxation_and_ground_state": ["The learned potential PET-MAD, first guess at the structure, which DFT may not use (4 atoms): 14 s on 4 vCPUs (AMD EPYC).", "Our DFT code, r²SCAN single point, 8 runs: from 5 s (4 atoms, 432 k-points, light settings) to 22 s (8 atoms, 256 k-points, spin-polarised, light settings) on 4 vCPUs (AMD EPYC), summing to 80 s.", "Our DFT code, r²SCAN relaxation, 2 runs (4 atoms, 4 steps): 9 s (8×8×8 k-mesh) and 21 s (14×14×14 k-mesh) on 4 vCPUs (AMD EPYC).", "Our DFT code, r²SCAN single point with band energies (4 atoms, 8×8×8 k-mesh, bands at 108 k-points): 13 s on 4 vCPUs (AMD EPYC).", "Our DFT code, r²SCAN single point with density of states (4 atoms, 12×12×12 k-mesh): 12 s on 4 vCPUs (AMD EPYC).", "Our DFT code, r²SCAN+SOC single point with density of states (4 atoms, 12×12×12 k-mesh): 12 s on 16 vCPUs (AMD EPYC).", "Together these used 13 vCPU-minutes."]}}